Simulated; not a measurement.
{"formula": "TaNb2Sn", "space_group": "P4_2/mmc", "property": "electron–phonon coupling and superconductivity", "method": {"name": "Harmonic phonons and their coupling to the electrons by linear response in r²SCAN, without spin–orbit coupling, and then the isotropic Eliashberg equations, with an assumed μ* of 0.13, the conventional value (arXiv:cond-mat/9604124), which we take at the phonons' root mean square energy", "program": "dft", "known_error": "In our tests on 39 superconductors it gave 0.3 to 5.5 times the measured transition temperature, and typically 1.3 times, on 20 its λ was typically 1.5 times the value inferred from experiment, and a few metals that hardly superconduct, or don't, got transitions of up to 12 K."}, "notes": ["The mesh of phonons stands for a supercell 16 Å wide. The electrons' smearing of 0.4 eV, with which the phonons were calculated, can hide a weak charge-density wave. For the sums over the Fermi surface, the phonons and their coupling were interpolated onto a much denser mesh.", "Our own script gets the gap at 0 K, which is Δ and not 2Δ, from the isotropic transition by Mitrović's fit, the coherence length from that gap, and the penetration depth from λ and the plasma energy, as means over directions for a crystal without defects."], "caution": "Some of these results are doubtful; see the notes after them.", "values": {"electron_phonon_coupling_lambda": 1.4, "lambda_by_the_element_that_moves": {"Ta": 0.47, "Nb": 0.64, "Sn": 0.3}, "three_lowest_branches_share_of_lambda_percent": 32, "most_strongly_coupled_share_of_the_zone_that_gives_half_of_lambda_percent": 37, "superconducting_temperature_K": 14, "superconducting_temperature_at_other_mu_star_K": {"0.10": 16, "0.16": 12}, "superconducting_temperature_anisotropic_K": 15, "superconducting_temperature_by_mcmillans_formula_K": 14, "superconducting_temperature_by_allen_and_dynes_formula_K": 15, "superconducting_gap_meV": 2.6, "gap_spread_percent": 38, "london_penetration_depth_nm": 85, "coherence_length_nm": 9.4, "sommerfeld_coefficient_with_phonon_enhancement_mJ_per_K2_per_mol_of_formula_units": 26, "states_of_both_spins_at_fermi_level_per_eV_per_atom": 1.14, "plasma_energy_eV": 3.6, "root_mean_square_fermi_speed_1e6_m_per_s": 0.28, "coupling_weighted_logarithmic_mean_phonon_energy_meV": 12, "coupling_weighted_root_mean_square_phonon_energy_meV": 15, "lambda_times_mean_square_phonon_energy_meV2": 330, "phonon_energy_below_which_half_of_lambda_lies_meV": 13, "highest_phonon_energy_meV": 28}, "measured": ["Measured on Nb2SnTa (Pm-3n): superconducting temperature 16.4 K."], "structure": {"cell": {"a": 5.257, "c": 5.386}, "sites": [["Ta", "2e", 0, 0, 0.25], ["Nb", "4k", 0.2416, 0.5, 0.5], ["Sn", "2c", 0, 0.5, 0]], "relaxed_in": "r²SCAN", "starting_structure": "a calculated one from the Open Quantum Materials Database"}, "ground_state": {"method": "r²SCAN", "program": "dft", "energy_above_hull_meV_per_atom": 0, "magnetic_order": "none"}, "notes_on_the_results": {"notes": ["The density of states is averaged over much less than 0.1 eV, and a mean over that range differs from it.", "The anisotropic transition temperature is from equations that let the gap vary over the Fermi surface, and follow the density of states away from the Fermi level. At a quarter of that temperature, the middle 90% of the states at the Fermi level have gaps of 2.20 to 3.22 meV, a spread of 38% of their mean.", "With an eighth of the points on the mesh for the Fermi surface, λ comes out 9% lower, and the transition 1.9 K lower. That is usually mostly the coarser mesh's own error, and no error bar. The full mesh's density of states is within 3% of the converged one. The phonons' own mesh wasn't refined. The phonons were calculated directly at none of the wavevectors that would double the primitive cell, so an instability there could be missed.", "Its λ is over 1.3, and one so large is often overstated. In our test, three compounds with one got about two to four times the λ that measurements give. Spin fluctuations are left out, and if they are strong here they would lower the transition, or remove it. Spin–orbit coupling is left out, which may matter with Ta."]}, "run_times": {"this_property": ["r²SCAN single point, 2 runs (8 atoms): 5 s (54 k-points) and 15 s (588 k-points) on 4 vCPUs (Intel Xeon 6975P-C).", "r²SCAN relaxation (8 atoms, 250 k-points, 2 steps): 12 s on 4 vCPUs (Intel Xeon Platinum 8488C).", "r²SCAN DFPT electron–phonon coupling with its ground state, Boltzmann resistivity and Eliashberg equations (8 atoms, 6×6×6 k-mesh, 3×3×3 q-mesh, 16×16×16 fine k- and q-mesh): 56 min on 60 vCPUs (Intel Xeon).", "Together these used 56 vCPU-hours."]}}